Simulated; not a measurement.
{"formula": "Y3Se2", "space_group": "P-3m1", "property": "Bader charges", "method": {"name": "r²SCAN+rVV10, with Bader's analysis of the density", "program": "our DFT code", "known_error": "In our tests on over 100 crystals, our DFT code's and VASP's mean charges of an element differed by 0.01 e in the median, and by about 0.3 e at most, in perchlorates, where our DFT code's match a calculation with all the electrons."}, "notes": ["Sites are numbered by element in the order of the structure's list, and are given only where an element's atoms differ by 0.05 e or more.", "A Bader charge is not an oxidation state: in a salt it's usually smaller, and in an alloy it also counts how the atoms share the space.", "Our own script averages the atoms' charges, and gives any maximum of the density on a bond between two like atoms of a non-metal or metalloid to those atoms.", "Electrons between the atoms, as in an electride, count as an atom's unless the density has a maximum there."], "caution": "The crystal's structure or ground state is in some doubt; see the notes after the results.", "structure": {"cell": {"a": 3.906, "c": 9.922}, "sites": [["Y", "1a", 0, 0, 0], ["Y", "2d", "1/3", "2/3", 0.3579], ["Se", "2d", "1/3", "2/3", 0.8252]], "relaxed_in": "r²SCAN+rVV10", "starting_structure": "a calculated one from the Alexandria database"}, "values": {"mean_charges_e": {"Y": 1.1, "Se": -1.66}, "charges_of_unlike_sites_e": {"Y1": 1.71, "Y2": 0.8}, "mean_basin_volumes_Å3": {"Y": 23.1, "Se": 30.9}}, "ground_state": {"method": "r²SCAN+rVV10", "program": "our DFT code", "energy_above_hull_meV_per_atom": 39, "magnetic_order": "ferromagnetic", "kind_of_order_is_decided_in_this_method": false}, "notes_on_the_results": {"notes": ["The remaining notes are on the crystal's structure and ground state.", "The crystal lies 39 meV per atom above another structure of this formula, one from Alexandria in space group R-3m.", "The magnetic order is undecided, since the lowest states are too close to rank with confidence. DFT often gives a metal weak moments that the real one lacks, so this one's may not be real."]}, "run_times": {"this_property": ["Our DFT code, r²SCAN+rVV10 single point with Bader charges (5 atoms, 882 k-points, spin-polarised): 39 s on 16 vCPUs (AMD EPYC)."]}}